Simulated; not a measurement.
{"material": "amorphous SiO₂/largely crystalline HfO₂ with an oxide layer of 50% Dy and 50% Ti", "family": "dipole layers between amorphous silica and largely crystalline hafnia", "design": {"dopant": "Dy", "codopant": "Ti", "share": 50}, "added_cations_1e14_per_cm2": {"Dy": 3.63, "Ti": 3.63}, "method": "Learned potentials made this structure. NEP89 quenched the two films, and PET-MAD relaxed them, and then, with every mass set to 25 u, melted the middle of the stack at 5000 K, held it at 3200 K for 4.5 ps, cooled it to 1400 K in 9 ps and then to 100 K, and relaxed it. r²SCAN in our DFT code at 500 eV (PAW, Γ point, dipole correction) then relaxed it for up to 12 steps, towards 0.12 eV/Å. Atoms tagged 0 stayed where the potentials put them, and those tagged 2 moved as one body. The undoped stacks' and crystalline oxides' values were calculated beforehand in our DFT code, with the same PAW files. A threshold shift is the vacuum step of a blank, which is the same stack with a layer of HfO₂, less this stack's. The learned potential is poor for open 4f shells, so it melted Y in place of Dy, and only the DFT relaxation tells the two apart. There Dy is trivalent, with its 4f electrons held in the core, so their levels are left out of the gap.", "check_against_measurements": "This method missed its check: for six elements, differences between mean shifts were 0.32 V off, where 0.25 was allowed and predicting no change gives 0.44. That supports a large change's direction, and not its size. The other quantities are unchecked. Measured with Dy alone, in other stacks: about −0.25 V from a 1 nm cap, of which an unknown share reached the interface (Van Elshocht et al., Journal of Vacuum Science and Technology B 27, 209, 2009). Measured with Ti alone, in other stacks: about +0.25 V for 1 nm of its oxide (Maeng et al., Applied Physics Letters 96, 082905, 2010).", "limits": "There is no silicon channel, gate metal or fixed charge, and the layer was put at the interface by hand. The potentials have no explicit long-range electrostatics. PET-MAD's energies favour large dipoles more than r²SCAN's do, so it probably exaggerates differences between layers. The slab's free faces can set its gap. The melt's height is fixed by an assumed volume for each oxide, which the added thickness mostly repeats.", "note": "This is one small glass. Its step scatters from glass to glass by 0.6 to 1.2 V, depending on the layer, so only the mean of many is a prediction. A state's shares are as our DFT code divides it among the atoms, and another division would give other shares.", "caution": "Some of these results are doubtful; see the notes after them.", "zero_of_the_shifts": "The blank only adds HfO₂ to HfO₂, which should shift nothing, yet its vacuum step lies 0.26 ± 0.05 V from that of the stack with no layer, for an unknown cause. So the zero of these shifts is unsure by about that much, and those from the blank were mostly more negative than the measured ones. This layer's mean shift is negative from the blank and positive from the stack with no layer, so the calculation doesn't show which way it moves a threshold.", "threshold_shift_of_all_cells_V": {"mean": -0.219, "standard_error": 0.068, "cells": 127, "mean_from_the_stack_with_no_layer": 0.053}, "r2SCAN": {"vacuum_step_hafnia_less_silica_eV": 0.577, "slab_gap_eV": 2.244, "highest_filled_state_shares": {"Si": 0.0, "O": 0.96, "Hf": 0.04, "Ti": 0.0, "Dy": 0.0}, "lowest_empty_state_shares": {"Si": 0.01, "O": 0.18, "Hf": 0.01, "Ti": 0.79, "Dy": 0.01}, "threshold_shift_V": -2.177, "largest_force_left_eV_per_angstrom": 0.115, "dopants": {"Dy": {"effective_coordination_number": 5.04, "oxygen_bond_angstrom": 2.245, "share_of_its_oxygens_on_Si": 0.28, "share_of_its_oxygens_on_Hf": 0.67}, "Ti": {"effective_coordination_number": 4.29, "oxygen_bond_angstrom": 1.867, "share_of_its_oxygens_on_Si": 0.13, "share_of_its_oxygens_on_Hf": 0.67}}, "Si_O_Si_bridges": 42, "oxygens_on_one_Si": 12, "O_O_bonds": 0}, "structure_from_the_learned_potentials": {"cell_angstrom": [10.5, 10.5, 29.0], "elements": "Si Si Si Si O Si O O O O O O O O Si O Si O O O O Si Si O Si O Si Si O Si O Si O O Si O O Si Si O Si O O O Si O Si O O O O O O O O Si O O O Si O O O O O O Si O O O Si O O O O Hf Hf Hf O O Hf O Hf O Hf O O Hf O O Hf Hf O O Hf Hf O O Hf Hf O O O O Hf O O Hf O Hf O O Hf O O O O O O O Hf O O O O Hf Hf O O O O O Hf Hf O O O O O O O O Hf Hf O Ti O O O O O O Ti Ti O Dy O O O Ti Dy O Dy Dy O O", "tags": "1011010101001010100110011001000000101001000111001101111100101101010111101222222221111221111221211111112211122121212122121112112122111222121222221111111111111111111111", "positions_angstrom": [[3.421, 0.046, 11.895], [0.029, 0.477, 6.285], [5.309, 2.412, 11.522], [1.32, 1.08, 9.928], [0.359, 4.674, 5.646], [9.391, 2.637, 11.092], [9.82, 3.483, 7.668], [8.716, 1.317, 11.848], [0.684, 6.24, 7.856], [7.062, 9.729, 12.244], [0.181, 1.954, 5.634], [3.672, 9.9, 7.937], [9.933, 7.701, 9.991], [10.15, 7.222, 5.657], [4.991, 3.682, 9.521], [7.643, 7.976, 5.735], [10.274, 6.311, 9.178], [6.54, 6.491, 7.533], [8.519, 3.264, 5.365], [4.091, 9.815, 10.604], [1.088, 7.627, 12.026], [5.299, 6.483, 8.545], [2.772, 0.63, 7.336], [5.979, 2.416, 10.008], [8.364, 10.221, 11.48], [7.267, 3.893, 7.587], [9.726, 9.904, 8.806], [2.998, 1.216, 16.326], [4.418, 3.445, 8.036], [9.18, 8.419, 6.162], [9.658, 9.838, 5.486], [4.358, 3.107, 6.466], [4.987, 6.878, 5.454], [2.139, 1.494, 8.564], [3.315, 5.482, 13.012], [1.559, 10.446, 6.494], [2.983, 9.565, 13.089], [0.732, 6.16, 6.226], [6.57, 6.749, 5.945], [5.114, 7.95, 9.185], [3.713, 6.039, 6.117], [9.44, 8.628, 7.781], [3.912, 6.239, 7.721], [4.14, 3.478, 10.934], [3.812, 8.922, 9.3], [3.789, 1.616, 14.984], [8.556, 4.02, 8.542], [9.779, 0.637, 7.73], [4.569, 1.185, 12.292], [3.245, 6.179, 11.532], [2.232, 6.563, 5.724], [0.244, 2.217, 10.334], [5.549, 5.235, 9.588], [9.642, 9.353, 12.047], [8.424, 3.253, 9.94], [9.957, 7.835, 11.632], [7.074, 5.351, 5.294], [8.817, 5.601, 8.865], [9.401, 3.744, 12.268], [9.993, 3.36, 6.057], [0.929, 5.761, 10.241], [2.19, 0.895, 11.266], [3.708, 4.437, 5.769], [0.623, 10.126, 9.615], [3.584, 1.677, 6.377], [0.647, 6.484, 14.611], [7.146, 3.866, 5.963], [3.422, 6.714, 14.088], [2.53, 7.936, 9.686], [8.482, 10.123, 9.845], [1.999, 6.872, 10.8], [5.812, 2.971, 5.732], [8.872, 4.804, 14.48], [0.731, 6.805, 23.653], [7.735, 6.805, 23.646], [4.234, 0.186, 22.175], [5.984, 2.851, 23.276], [7.734, 0.188, 22.177], [5.984, 4.321, 21.883], [9.486, 6.85, 21.69], [9.483, 2.85, 23.282], [6.356, 2.932, 12.69], [1.821, 8.223, 14.199], [7.678, 5.666, 19.91], [8.507, 6.127, 16.045], [5.985, 6.849, 21.69], [9.485, 4.322, 21.892], [3.868, 8.48, 17.391], [4.137, 0.43, 19.955], [2.56, 8.256, 18.871], [5.106, 6.336, 15.476], [7.734, 5.436, 22.173], [7.73, 3.998, 23.703], [3.271, 2.294, 17.528], [0.734, 5.438, 22.178], [9.532, 0.95, 19.291], [8.569, 4.525, 17.286], [2.151, 5.426, 17.867], [7.267, 2.89, 17.502], [4.974, 3.086, 14.505], [0.457, 2.531, 18.398], [5.109, 8.346, 15.585], [2.481, 1.602, 21.693], [2.483, 9.574, 21.892], [2.515, 1.617, 19.533], [9.03, 2.105, 16.383], [10.136, 6.611, 17.25], [0.732, 0.188, 22.178], [5.986, 1.598, 21.693], [3.858, 4.245, 18.02], [2.48, 6.852, 21.695], [0.082, 2.652, 14.343], [4.234, 5.437, 22.174], [9.564, 10.27, 17.672], [4.236, 6.803, 23.648], [3.116, 3.42, 19.671], [9.483, 9.573, 21.887], [4.235, 3.996, 23.701], [6.317, 1.131, 17.878], [5.985, 9.57, 21.886], [5.99, 10.412, 19.325], [8.406, 2.63, 19.148], [7.838, 0.026, 20.042], [0.733, 1.556, 23.653], [4.278, 5.745, 19.872], [2.401, 6.519, 19.645], [2.484, 2.85, 23.278], [6.765, 6.388, 16.953], [7.732, 9.247, 23.703], [0.731, 9.248, 23.704], [0.727, 5.571, 20.104], [0.811, 4.35, 15.948], [6.086, 6.32, 18.942], [2.483, 8.101, 23.28], [4.234, 9.245, 23.702], [0.734, 3.998, 23.706], [0.421, 9.395, 14.897], [7.734, 1.555, 23.652], [4.399, 6.436, 17.435], [4.233, 1.554, 23.647], [2.484, 4.323, 21.889], [9.483, 1.601, 21.696], [5.984, 8.099, 23.276], [9.483, 8.099, 23.276], [8.5, 8.199, 15.689], [0.262, 2.594, 16.54], [6.676, 2.896, 15.424], [8.206, 0.086, 14.801], [1.39, 1.217, 16.143], [2.021, 4.532, 13.234], [2.292, 7.785, 16.15], [0.839, 0.489, 20.039], [9.452, 9.753, 15.916], [1.162, 6.233, 16.46], [5.868, 4.203, 18.283], [6.88, 8.874, 14.286], [4.752, 4.783, 13.322], [3.485, 10.346, 16.975], [5.615, 8.513, 18.69], [0.335, 4.387, 14.074], [7.641, 5.215, 12.73], [6.788, 6.53, 14.304], [9.488, 4.608, 19.273], [8.436, 2.174, 14.192], [4.337, 4.365, 15.885], [8.928, 6.793, 12.237]]}, "structure_after_r2SCAN": {"cell_angstrom": [10.5, 10.5, 29.0], "elements": "Si Si Si Si O Si O O O O O O O O Si O Si O O O O Si Si O Si O Si Si O Si O Si O O Si O O Si Si O Si O O O Si O Si O O O O O O O O Si O O O Si O O O O O O Si O O O Si O O O O Hf Hf Hf O O Hf O Hf O Hf O O Hf O O Hf Hf O O Hf Hf O O Hf Hf O O O O Hf O O Hf O Hf O O Hf O O O O O O O Hf O O O O Hf Hf O O O O O Hf Hf O O O O O O O O Hf Hf O Ti O O O O O O Ti Ti O Dy O O O Ti Dy O Dy Dy O O", "tags": "1011010101001010100110011001000000101001000111001101111100101101010111101222222221111221111221211111112211122121212122121112112122111222121222221111111111111111111111", "positions_angstrom": [[3.467, 0.11, 11.84], [0.029, 0.477, 6.285], [5.362, 2.439, 11.485], [1.316, 1.108, 9.928], [0.359, 4.674, 5.646], [9.387, 2.67, 11.068], [9.82, 3.483, 7.668], [8.734, 1.358, 11.828], [0.684, 6.24, 7.856], [7.066, 9.78, 12.174], [0.181, 1.954, 5.634], [3.672, 9.9, 7.937], [9.954, 7.747, 9.944], [10.15, 7.222, 5.657], [5.009, 3.689, 9.507], [7.643, 7.976, 5.735], [10.273, 6.326, 9.178], [6.54, 6.491, 7.533], [8.519, 3.264, 5.365], [4.087, 9.818, 10.568], [1.131, 7.717, 11.951], [5.299, 6.483, 8.545], [2.772, 0.63, 7.336], [6.006, 2.432, 9.961], [8.383, 10.274, 11.455], [7.267, 3.893, 7.587], [9.726, 9.904, 8.806], [3.07, 1.472, 16.199], [4.418, 3.445, 8.036], [9.18, 8.419, 6.162], [9.658, 9.838, 5.486], [4.358, 3.107, 6.466], [4.987, 6.878, 5.454], [2.139, 1.494, 8.564], [3.424, 5.659, 12.938], [1.559, 10.446, 6.494], [3.039, 9.672, 13.052], [0.732, 6.16, 6.226], [6.57, 6.749, 5.945], [5.116, 7.947, 9.186], [3.713, 6.039, 6.117], [9.44, 8.628, 7.781], [3.912, 6.239, 7.721], [4.167, 3.487, 10.916], [3.813, 8.923, 9.277], [3.793, 1.905, 14.828], [8.556, 4.02, 8.542], [9.779, 0.637, 7.73], [4.656, 1.186, 12.206], [3.304, 6.285, 11.427], [2.232, 6.563, 5.724], [0.251, 2.258, 10.32], [5.567, 5.238, 9.57], [9.657, 9.403, 12.018], [8.409, 3.22, 9.902], [9.998, 7.896, 11.588], [7.074, 5.351, 5.294], [8.817, 5.601, 8.865], [9.353, 3.801, 12.206], [9.993, 3.36, 6.057], [0.932, 5.794, 10.239], [2.23, 0.963, 11.234], [3.708, 4.437, 5.769], [0.616, 10.154, 9.624], [3.584, 1.677, 6.377], [0.683, 6.678, 14.526], [7.146, 3.866, 5.963], [3.509, 6.898, 13.988], [2.506, 7.965, 9.592], [8.478, 10.151, 9.822], [2.01, 6.927, 10.744], [5.812, 2.971, 5.732], [8.965, 4.968, 14.392], [0.796, 7.167, 23.495], [7.799, 7.167, 23.488], [4.299, 0.548, 22.017], [6.048, 3.213, 23.118], [7.798, 0.55, 22.019], [6.048, 4.683, 21.725], [9.55, 7.212, 21.532], [9.547, 3.212, 23.124], [6.387, 3.01, 12.63], [1.864, 8.386, 14.136], [7.753, 5.985, 19.764], [8.571, 6.358, 15.927], [6.05, 7.211, 21.532], [9.549, 4.683, 21.734], [3.94, 8.754, 17.272], [4.192, 0.751, 19.803], [2.616, 8.563, 18.717], [5.207, 6.583, 15.417], [7.799, 5.798, 22.015], [7.794, 4.36, 23.545], [3.358, 2.557, 17.388], [0.799, 5.8, 22.02], [9.59, 1.238, 19.179], [8.611, 4.776, 17.15], [2.242, 5.701, 17.75], [7.313, 3.163, 17.422], [5.038, 3.334, 14.422], [0.525, 2.83, 18.292], [5.172, 8.573, 15.455], [2.545, 1.964, 21.535], [2.547, 9.936, 21.734], [2.566, 1.93, 19.413], [9.083, 2.347, 16.307], [10.199, 6.796, 17.181], [0.796, 0.55, 22.02], [6.05, 1.96, 21.535], [3.934, 4.514, 17.899], [2.544, 7.214, 21.537], [0.168, 2.844, 14.269], [4.298, 5.799, 22.016], [9.648, 10.531, 17.564], [4.3, 7.165, 23.49], [3.169, 3.735, 19.527], [9.547, 9.935, 21.729], [4.299, 4.358, 23.543], [6.369, 1.404, 17.75], [6.049, 9.932, 21.728], [6.041, 10.7, 19.211], [8.48, 2.932, 19.032], [7.892, 0.339, 19.892], [0.798, 1.918, 23.495], [4.339, 6.064, 19.749], [2.464, 6.837, 19.521], [2.548, 3.212, 23.12], [6.851, 6.681, 16.864], [7.797, 9.609, 23.545], [0.795, 9.61, 23.546], [0.789, 5.911, 19.945], [0.901, 4.555, 15.862], [6.14, 6.635, 18.858], [2.547, 8.462, 23.122], [4.299, 9.607, 23.544], [0.798, 4.36, 23.548], [0.497, 9.617, 14.79], [7.798, 1.917, 23.494], [4.477, 6.706, 17.323], [4.297, 1.916, 23.489], [2.548, 4.685, 21.731], [9.548, 1.963, 21.538], [6.049, 8.461, 23.118], [9.547, 8.461, 23.118], [8.615, 8.432, 15.61], [0.327, 2.802, 16.46], [6.744, 3.174, 15.33], [8.286, 0.303, 14.709], [1.458, 1.416, 16.082], [2.144, 4.701, 13.204], [2.358, 7.993, 16.049], [0.903, 0.796, 19.89], [9.548, 9.991, 15.826], [1.224, 6.442, 16.384], [5.933, 4.493, 18.169], [6.97, 9.081, 14.252], [4.898, 4.994, 13.175], [3.64, 10.603, 16.77], [5.665, 8.806, 18.562], [0.433, 4.574, 14.025], [7.641, 5.331, 12.709], [6.924, 6.725, 14.266], [9.551, 4.929, 19.137], [8.506, 2.392, 14.14], [4.388, 4.631, 15.756], [8.991, 6.83, 12.166]]}, "notes_on_the_results": {"known_limit": "Where our DFT code holds a lanthanide's 4f shell in the core, it uses pslibrary's PAW files with an added f projector. That projector was set by agreement with VASP, so a repeat in VASP isn't wholly independent. "}, "run_times": ["melt and quench of 2 cells with the learned potential PET-MAD, 64 runs (166 atoms): 2,446 to 5,198 s each on 4 vCPUs (AMD EPYC, Intel Xeon).", "r²SCAN relaxation in our DFT code, 127 runs (166 atoms): 114 to 1,018 s each on 16 vCPUs (AMD EPYC, Intel Xeon).", "HSE06 single point in our DFT code, 4 runs (166 atoms): 541 to 1,932 s each on 16 vCPUs (AMD EPYC, Intel Xeon)."]}